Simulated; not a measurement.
{"formula": "Cd2Sn2AsP3", "space_group": "C2", "property": "point defect", "of": {"defect": "V on Sn's site"}, "method": {"name": "r²SCAN+rVV10 supercell at one k-point, searched from several starting structures in PBEsol, corrected for its size, and set against HSE06's band edges", "program": "VASP 6.6.1, with our DFT code for the band edges and the permittivity, and pydefect 0.10.1 for the correction", "known_error": "Twenty-nine levels of Ti to Cu, nearly all in tetrahedral semiconductors, were 0.2 eV from measured ones on average, but both in gaps of over 3.5 eV were 0.8 too high; formation energies were 0.5 eV off for Schottky and Frenkel pairs, nearly all in halides, and a like calculation of neutral oxygen vacancies was 0.8 eV off."}, "notes": ["Charges from +1 to −3 were calculated, in a supercell of 48 atoms whose images lie 11.1 Å apart. There, at one mean-value k-point, away from Γ, VASP relaxed 27 defect structures with PBEsol, and then, with r²SCAN+rVV10, the best at each charge that the defect held. A relaxation stops, often at its first step in the second functional, once it is predicted to gain under 4 meV more in the first or 8 meV in the second, and that gain is counted. One that runs out of steps may have up to 50 meV left. The size correction (after Kumagai and Oba) uses a static permittivity of 13.9 to 14.3 by axis.", "Where V has a partly filled d or f shell, its levels are less sure, since r²SCAN misplaces such a shell."], "caution": "Some of these results are doubtful; see the notes after them.", "values": {"host_band_gap_eV": 0.97, "stable_charges": [1, 0, -1], "transition_levels": [{"charges": "+1/0", "above_valence_band_eV": 0.14, "below_conduction_band_eV": 0.83}, {"charges": "0/-1", "above_valence_band_eV": 0.67, "below_conduction_band_eV": 0.3}], "formation_energy_with_fermi_level_at_valence_band_top_eV": {"+1": 1.41, "0": 1.54, "-1": 2.21, "-2": 4.01}, "formation_energy_with_fermi_level_in_mid_gap_eV": 1.54, "growth_for_these_energies": {"favours_the_defect": "most", "chemical_potentials_from_elements_at_0_K_eV": {"V": -1.64, "Sn": -0.12}, "in_equilibrium_with": ["solid CdSnAs₂ from the Materials Project", "solid CdSnP₂ from the Materials Project", "solid Cd₃As₂ from the Materials Project", "solid CdP₂ from the Materials Project", "solid VP from the Materials Project"]}, "unpaired_electrons": {"+1": 0, "0": 1, "-1": 2}, "capture_of_a_carrier": {"charge_before": -1, "captures": "hole", "zero_phonon_line_eV": 0.67, "relaxation_energy_eV": 0.1, "mean_phonon_energy_meV": null, "huang_rhys_factor": null, "classical_barrier_to_nonradiative_capture_eV": null, "emission_peak_if_radiative_eV": 0.56, "emission_width_at_300_K_eV": 0.17}}, "structure": {"cell": {"a": 13.079, "b": 5.939, "c": 5.977, "beta": 116.97}, "sites": [["Cd", "4c", 0.1297, 0, 0.8697], ["Sn", "4c", 0.1256, 0.511, 0.3785], ["As", "2a", 0, 0.2561, 0], ["P", "2b", 0, 0.751, 0.5], ["P", "4c", 0.2505, 0.2596, 0.7409]], "relaxed_in": "r²SCAN+rVV10", "starting_structure": "a calculated one from the Open Quantum Materials Database"}, "ground_state": {"method": "r²SCAN+rVV10", "program": "our DFT code", "energy_above_hull_meV_per_atom": 2, "magnetic_order": "none"}, "notes_on_the_results": {"notes": ["Aligned by the mean electrostatic potential, HSE06's valence-band top lies 0.22 eV below r²SCAN+rVV10's, and its conduction-band bottom 0.16 eV above r²SCAN+rVV10's, whose gap is 0.59 eV with the supercell's settings. These values leave out spin–orbit coupling, which narrows the ground state's gap by 0.02 eV. Unless it is said below, a deep level stays put while those edges move, so its depth changes by that edge's shift.", "At a charge of +1, it has 3 P at 2.29 Å and 1 As at 2.36 Å, where Sn had 3 P at 2.52 Å and 1 As at 2.60 Å. At a charge of 0, with one unpaired electron and 79% of the atoms' spin on one V, it has 3 P at 2.32 Å and 1 As at 2.40 Å, where Sn had 3 P at 2.52 Å and 1 As at 2.60 Å. At a charge of −1, with two unpaired electrons and 87% of the atoms' spin on one V, it has 3 P at 2.37 Å and 1 As at 2.45 Å, where Sn had 3 P at 2.52 Å and 1 As at 2.60 Å.", "These energies put the crystal 2 meV per atom above its competing phases of other formulas, which is within the functional's error, so it is taken as level with them, which narrows the chemical potentials' range or fixes them.", "At a charge of −1 the defect can capture a hole from the valence-band top, which frees 0.67 eV. The atoms then move, by 1.4 amu^½ Å in mass-weighted distance, and give 0.10 eV to phonons, so the emission peaks at 0.56 eV. Of that relaxation, 0.03 eV is the correction for the cell's size, mostly for the ions' polarisation beyond it. The motion and its forces are only those within the cell. They relax too little within the cell for the phonons' energy to be told from noise, but by a classical estimate the band is 0.17 eV wide at half its height at 300 K. As it came, that energy is 33 meV, for a Huang–Rhys factor of 3.1, which is only for information. The two states' parabolas cross 0.79 eV up, which is the classical barrier to capture without light. Any error in HSE06's gap passes into these energies. This isn't the light of a transition within V's own d or f shells, which wasn't calculated. With so little relaxation the barrier can't be told from noise either. In our tests in GaN, this method's emission peaks were 0.15 to 0.9 eV too low.", "With the Fermi level at the valence-band top, the formation energy is 6.40 eV at a charge of −3. By these runs that charge is never stable, and in a larger cell the defect may not keep it.", "The level (+1/0) lies inside r²SCAN's own valence band, and would leave the gap if it moved with that edge to HSE06's. Only the nearest neighbours are listed, so longer bonds may be left out.", "The remaining notes are on the crystal's structure and ground state.", "At its size, the gap in r²SCAN+rVV10 is typically 20 to 40% too narrow, by our tests, and can be under half the real one."]}, "run_times": {"this_property": ["Our DFT code, r²SCAN single point, 2 runs (8 atoms): 12 s (48 k-points) and 27 s (200 k-points) on 4 vCPUs.", "Our DFT code, r²SCAN single point with band energies, 2 runs (8 atoms, 128 k-points): 17 s (bands at 5 k-points) and 34 s (bands at 194 k-points) on 4 vCPUs (Intel Xeon 6975P-C).", "Our DFT code, HSE06 single point (8 atoms, 75 k-points): 68 s on 16 vCPUs (AMD EPYC).", "Our DFT code, r²SCAN single point with band energies (8 atoms, 5×5×5 k-mesh, bands at 4 k-points): 10 s on 4 vCPUs (Intel Xeon 6975P-C).", "Our DFT code, r²SCAN DFPT Γ-point phonons, permittivity and Born charges with their ground state (8 atoms, 200 k-points, further k-points of its own for the field's response): 20 min on 4 vCPUs (Intel Xeon Platinum 8259CL).", "pydefect, finite-size charge corrections, 32 runs: 2 to 4 s each on 4 vCPUs, summing to 98 s.", "Its runs, timed or not, include those on the perfect crystal, and any on an element, but not those behind its hull of competing phases."]}}